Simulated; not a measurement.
{"formula": "Y4Al3Si", "space_group": "Imm2", "property": "orbital make-up of the electronic states", "method": {"name": "r²SCAN, with Löwdin's projections of the states", "program": "our DFT code", "known_error": "In our tests on 61 crystals, our DFT code and VASP agreed within 0.05 eV on a centre and 1 point on a share nine times in ten, but another choice of orbitals often changes a share by 10 to 60% of itself, and typically moves a centre by 0.1 eV, or by 0.3 for an early metal's d and 0.7 for a metal's p."}, "notes": ["Our DFT code projects the states on free atoms' orbitals, made orthogonal by Löwdin's method, and our own script averages over energy, so counts and shares are approximate.", "A shell's centre is the mean energy of the middle 80% of its filled states, over all its element's atoms, and its marks are the means around their 10% and 90% points. Its count includes its share of the bonds, so a formally empty shell has one too.", "Energies are from the Fermi level, and states are counted down to −17 eV. A shell may have gaps between its marks, so its centre is a mean and needn't be a level. Weight in a distant band can pull a mark far out, and the centre too.", "Densities of states are of both spins, and are converged to about 5%, except beside narrow peaks and in dips. Those at the Fermi level are averaged over about 0.1 eV, so beside a steep edge they take in its tail.", "The rest of the states lies in shells that aren't named, such as most elements' outer s, or in no orbital, as between the atoms. Most metals' empty p shells aren't projected on, so their neighbours' counts and shares take in part of that weight.", "The d shell of Y is wide enough to take in part of the neighbours' states, so its weight in the filled states and at the Fermi level can be too high."], "caution": "The crystal's structure or ground state is in some doubt; see the notes after the results.", "values": {"filled_shells": {"Y 4d": {"electrons_per_atom": 2.0, "centre_eV": -1.56, "lower_mark_eV": -4.9, "upper_mark_eV": -0.2}, "Al 3p": {"electrons_per_atom": 2.3, "centre_eV": -2.03, "lower_mark_eV": -5.4, "upper_mark_eV": -0.6}, "Si 3p": {"electrons_per_atom": 3.1, "centre_eV": -2.53, "lower_mark_eV": -4.9, "upper_mark_eV": -1.1}}, "states_at_the_fermi_level_per_eV_per_atom": 0.49, "mean_states_per_eV_per_atom_in_ranges_from_the_fermi_level": {"−1.5 to 0 eV": 0.75, "−0.3 to 0 eV": 0.66, "0 to 0.3 eV": 0.48, "0 to 1.5 eV": 0.58}, "shares_at_the_fermi_level_percent": {"Y 4d": 72, "Al 3p": 19, "Si 3p": 3, "the rest": 6}, "states_at_the_fermi_level_per_eV_per_atom_of_its_element": {"Y 4d": 0.72, "Al 3p": 0.24, "Si 3p": 0.11}}, "structure": {"cell": {"a": 3.975, "b": 4.348, "c": 22.386}, "sites": [["Y", "2a", 0, 0, 0], ["Y", "2a", 0, 0, 0.3951], ["Y", "2b", 0, 0.5, 0.1544], ["Y", "2b", 0, 0.5, 0.757], ["Al", "2a", 0, 0, 0.5423], ["Al", "2a", 0, 0, 0.86], ["Al", "2b", 0, 0.5, 0.6124], ["Si", "2b", 0, 0.5, 0.2899]], "relaxed_in": "r²SCAN", "starting_structure": "a calculated one, made by putting other elements into a structure from the Materials Project or the Crystallography Open Database and relaxing it with the learned potential PET-OMat"}, "ground_state": {"method": "r²SCAN", "program": "our DFT code", "energy_above_hull_meV_per_atom": 5, "magnetic_order": "antiferromagnetic", "kind_of_order_is_decided_in_this_method": false}, "notes_on_the_results": {"notes": ["Within 1.5 eV of the Fermi level the density of states, per eV and atom and averaged over about 0.1 eV, is highest (1.06) at −1.10 eV. It stays above half of that from −1.93 to −0.03 eV, which reaches beyond those 1.5 eV. Within 1.5 eV of the Fermi level it is lowest (0.36) at the upper end of that range.", "The remaining notes are on the crystal's structure and ground state.", "The magnetic order is undecided, since the lowest states are too close to rank with confidence. Only some starts reach its moments, and DFT often gives such a metal moments that the real one lacks, so this one's may not be real."]}, "run_times": {"this_property": ["Our DFT code, r²SCAN single point with density of states (16 atoms, 216 k-points, 765-point k-mesh for the density of states, spin-polarised): 95 s on 16 vCPUs (AMD EPYC)."]}}